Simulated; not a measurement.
{"material": "amorphous SiO₂/largely crystalline HfO₂ with an oxide layer of 50% Nb and 50% Ti", "family": "dipole layers between amorphous silica and largely crystalline hafnia", "design": {"dopant": "Nb", "codopant": "Ti", "share": 50}, "added_cations_1e14_per_cm2": {"Nb": 3.63, "Ti": 3.63}, "method": "Learned potentials made this structure. NEP89 quenched the two films, and PET-MAD relaxed them, and then, with every mass set to 25 u, melted the middle of the stack at 5000 K, held it at 3200 K for 4.5 ps, cooled it to 1400 K in 9 ps and then to 100 K, and relaxed it. r²SCAN at 500 eV (PAW, Γ point, dipole correction) then relaxed it for up to 12 steps, towards 0.12 eV/Å. Atoms tagged 0 stayed where the potentials put them, and those tagged 2 moved as one body. The undoped stacks' and crystalline oxides' values were calculated beforehand in the DFT code, with the same PAW files. A threshold shift is the vacuum step of a blank, which is the same stack with a layer of HfO₂, less this stack's.", "check_against_measurements": "This method missed its check: for six elements, differences between mean shifts were 0.32 V off, where 0.25 was allowed and predicting no change gives 0.44. That supports a large change's direction, and not its size. The other quantities are unchecked. No measured shift was compared for Nb. Measured with Ti alone, in other stacks: about +0.25 V for 1 nm of its oxide (Maeng et al., Applied Physics Letters 96, 082905, 2010).", "limits": "There is no silicon channel, gate metal or fixed charge, and the layer was put at the interface by hand. The potentials have no explicit long-range electrostatics. PET-MAD's energies favour large dipoles more than r²SCAN's do, so it probably exaggerates differences between layers. The slab's free faces can set its gap. The melt's height is fixed by an assumed volume for each oxide, which the added thickness mostly repeats.", "note": "This is one small glass. Its step scatters from glass to glass by 0.6 to 1.2 V, depending on the layer, so only the mean of many is a prediction. A state's shares are as the DFT code divides it among the atoms, and another division would give other shares.", "zero_of_the_shifts": "The blank only adds HfO₂ to HfO₂, which should shift nothing, yet its vacuum step lies 0.26 ± 0.05 V from that of the stack with no layer, for an unknown cause. So the zero of these shifts is unsure by about that much, and those from the blank were mostly more negative than the measured ones. This layer's mean shift is negative from the blank and positive from the stack with no layer, so the calculation doesn't show which way it moves a threshold.", "threshold_shift_of_all_cells_V": {"mean": -0.101, "standard_error": 0.06, "cells": 127, "mean_from_the_stack_with_no_layer": 0.162}, "r2SCAN": {"vacuum_step_hafnia_less_silica_eV": -0.852, "slab_gap_eV": 3.1, "highest_filled_state_shares": {"O": 0.96, "Si": 0.0, "Hf": 0.04, "Nb": 0.0, "Ti": 0.0}, "lowest_empty_state_shares": {"O": 0.21, "Si": 0.01, "Hf": 0.02, "Nb": 0.11, "Ti": 0.65}, "threshold_shift_V": -0.203, "largest_force_left_eV_per_angstrom": 0.101, "dopants": {"Nb": {"effective_coordination_number": 4.89, "oxygen_bond_angstrom": 1.942, "share_of_its_oxygens_on_Si": 0.24, "share_of_its_oxygens_on_Hf": 0.67}, "Ti": {"effective_coordination_number": 4.12, "oxygen_bond_angstrom": 1.855, "share_of_its_oxygens_on_Si": 0.53, "share_of_its_oxygens_on_Hf": 0.41}}, "Si_O_Si_bridges": 40, "oxygens_on_one_Si": 16, "O_O_bonds": 0}, "structure_from_the_learned_potentials": {"cell_angstrom": [10.5, 10.5, 29.0], "elements": "O Si O O O Si Si Si Si O O Si O O Si O O Si O O O Si O O O O O Si Si Si O O O O O Si O Si O Si O O O Si Si O O O Si Si O O Si O Si O O O O O O Si O O Si O O O O O O Si Hf O O Hf O Hf O Hf O O Hf O Hf O O O O O Hf Hf Hf O O Hf O O O Hf O Hf O Hf O O O O Hf Hf Hf Hf O Hf O O O Hf O O O O O Hf O Hf O O O O Hf O O O O Hf O O O O O Hf O O Nb Ti Ti Nb O O O O Ti O O Ti O O O Nb O O O O O O O O O Nb", "tags": "00010110100001111010110111100011010001011100000110011110100001100101011122221121112222111111222122112222111122111222211221212211111221112122221111111111111111111111111111", "positions_angstrom": [[9.705, 2.914, 5.13], [5.353, 4.503, 6.541], [2.316, 9.972, 5.655], [6.09, 3.795, 10.581], [0.91, 6.389, 7.47], [8.894, 6.943, 14.221], [3.574, 3.296, 14.269], [0.956, 6.766, 5.871], [2.54, 6.99, 11.461], [6.154, 0.969, 7.736], [7.594, 1.298, 5.568], [10.492, 2.656, 8.28], [0.578, 3.699, 7.185], [8.506, 8.334, 10.048], [3.94, 1.996, 11.363], [1.703, 7.138, 10.04], [2.364, 9.981, 9.907], [9.18, 1.547, 5.906], [5.035, 9.818, 9.814], [6.654, 5.392, 6.161], [0.69, 4.643, 11.497], [3.711, 9.697, 10.767], [1.204, 1.643, 8.658], [9.486, 5.797, 13.286], [0.867, 6.172, 15.328], [6.271, 1.743, 12.17], [8.542, 3.941, 11.663], [7.882, 5.614, 7.167], [3.874, 9.891, 6.191], [2.011, 6.292, 8.656], [8.831, 6.639, 15.829], [6.629, 6.283, 9.905], [5.508, 2.968, 6.024], [3.209, 5.486, 11.327], [10.183, 0.298, 5.557], [0.75, 9.684, 6.12], [4.953, 0.424, 5.489], [8.092, 6.911, 9.463], [9.308, 1.839, 7.505], [2.18, 4.357, 10.735], [10.352, 10.334, 10.055], [2.57, 2.833, 10.97], [0.666, 5.363, 5.048], [6.073, 1.426, 6.171], [3.725, 6.947, 6.354], [9.153, 5.271, 6.322], [5.13, 4.514, 8.162], [2.05, 4.74, 9.165], [9.689, 4.511, 10.701], [10.303, 4.247, 5.863], [4.221, 5.457, 5.896], [9.984, 3.37, 9.608], [1.116, 0.059, 9.074], [7.767, 0.276, 10.486], [6.3, 4.728, 9.319], [3.804, 10.355, 7.755], [4.202, 2.843, 12.803], [2.442, 7.147, 5.418], [4.506, 8.368, 6.116], [0.769, 9.697, 7.753], [0.193, 8.203, 5.654], [9.011, 9.735, 10.628], [3.711, 0.435, 11.86], [7.91, 7.113, 7.817], [4.909, 0.551, 8.705], [3.642, 8.202, 11.432], [7.689, 4.542, 8.388], [4.493, 1.758, 9.771], [3.37, 6.848, 7.95], [2.495, 2.178, 14.838], [9.298, 5.931, 10.012], [7.891, 1.877, 15.025], [0.905, 6.617, 23.513], [0.896, 2.615, 21.945], [0.905, 5.14, 22.129], [4.403, 1.363, 23.526], [9.649, 3.854, 20.295], [0.815, 2.73, 16.088], [2.654, 5.466, 23.946], [0.978, 8.17, 19.709], [1.831, 6.955, 12.915], [6.158, 3.346, 20.334], [6.152, 4.026, 22.419], [6.155, 0.215, 23.952], [0.901, 1.36, 23.525], [7.901, 10.394, 22.131], [2.552, 1.468, 19.694], [2.513, 3.989, 20.095], [2.716, 8.953, 20.266], [4.438, 9.262, 18.215], [2.81, 6.825, 14.871], [5.662, 10.424, 16.988], [7.903, 6.616, 23.516], [4.399, 7.864, 21.938], [0.903, 10.395, 22.124], [9.776, 0.483, 17.722], [2.652, 2.657, 23.9], [7.898, 2.616, 21.94], [7.972, 0.509, 14.054], [4.215, 2.636, 19.737], [6.155, 7.906, 23.893], [7.902, 1.365, 23.524], [4.404, 10.391, 22.137], [2.653, 4.024, 22.424], [0.462, 9.303, 18.148], [6.661, 1.603, 16.064], [0.18, 3.646, 14.417], [4.284, 10.496, 15.625], [6.152, 9.278, 22.421], [9.652, 9.281, 22.41], [2.362, 0.011, 15.269], [0.896, 2.52, 19.813], [7.504, 3.169, 17.975], [4.403, 6.611, 23.521], [2.646, 7.909, 23.891], [9.645, 2.66, 23.902], [7.898, 7.866, 21.931], [7.137, 6.987, 17.061], [1.95, 8.52, 15.673], [9.654, 5.471, 23.943], [4.402, 5.14, 22.13], [6.207, 5.42, 12.687], [9.653, 7.911, 23.881], [0.008, 7.808, 16.59], [4.399, 2.612, 21.94], [2.651, 9.277, 22.416], [1.185, 6.741, 18.285], [0.03, 2.463, 17.962], [9.7, 8.89, 20.359], [6.075, 9.316, 20.369], [7.871, 8.694, 19.551], [9.654, 0.216, 23.941], [6.153, 5.465, 23.944], [6.357, 7.326, 18.933], [9.602, 9.616, 16.064], [8.113, 2.714, 19.819], [2.648, 0.214, 23.944], [6.331, 5.172, 16.698], [7.902, 5.143, 22.128], [0.905, 7.865, 21.927], [6.15, 2.657, 23.895], [9.651, 4.028, 22.425], [8.836, 7.569, 18.097], [3.722, 6.551, 19.438], [2.804, 5.387, 18.129], [0.668, 5.171, 13.748], [6.881, 3.736, 12.359], [5.844, 3.402, 17.025], [7.548, 3.134, 14.084], [7.869, 10.274, 18.299], [6.454, 8.672, 16.417], [0.809, 0.074, 13.892], [9.719, 9.93, 14.174], [1.247, 0.794, 16.637], [4.376, 4.07, 18.216], [5.906, 7.211, 12.939], [9.308, 1.764, 15.851], [6.045, 9.104, 12.312], [1.798, 4.113, 17.19], [7.073, 0.122, 12.267], [2.752, 4.727, 14.137], [4.736, 3.391, 15.402], [4.584, 7.289, 14.08], [9.586, 1.222, 19.761], [10.016, 8.124, 14.202], [5.155, 1.665, 18.174], [3.508, 6.237, 16.684], [7.439, 7.496, 13.845], [9.013, 9.685, 12.272], [4.559, 8.215, 19.683]]}, "structure_after_r2SCAN": {"cell_angstrom": [10.5, 10.5, 29.0], "elements": "O Si O O O Si Si Si Si O O Si O O Si O O Si O O O Si O O O O O Si Si Si O O O O O Si O Si O Si O O O Si Si O O O Si Si O O Si O Si O O O O O O Si O O Si O O O O O O Si Hf O O Hf O Hf O Hf O O Hf O Hf O O O O O Hf Hf Hf O O Hf O O O Hf O Hf O Hf O O O O Hf Hf Hf Hf O Hf O O O Hf O O O O O Hf O Hf O O O O Hf O O O O Hf O O O O O Hf O O Nb Ti Ti Nb O O O O Ti O O Ti O O O Nb O O O O O O O O O Nb", "tags": "00010110100001111010110111100011010001011100000110011110100001100101011122221121112222111111222122112222111122111222211221212211111221112122221111111111111111111111111111", "positions_angstrom": [[9.705, 2.914, 5.13], [5.353, 4.503, 6.541], [2.316, 9.972, 5.655], [6.025, 3.822, 10.55], [0.91, 6.389, 7.47], [8.86, 7.065, 14.073], [3.557, 3.437, 14.113], [0.956, 6.766, 5.871], [2.523, 7.036, 11.401], [6.154, 0.969, 7.736], [7.594, 1.298, 5.568], [10.492, 2.656, 8.28], [0.578, 3.699, 7.185], [8.478, 8.358, 10.021], [3.926, 2.052, 11.302], [1.678, 7.173, 9.998], [2.346, 10.009, 9.915], [9.18, 1.547, 5.906], [5.029, 9.839, 9.816], [6.654, 5.392, 6.161], [0.667, 4.682, 11.445], [3.702, 9.746, 10.766], [1.204, 1.643, 8.658], [9.451, 5.921, 13.14], [0.83, 6.282, 15.198], [6.279, 1.824, 12.113], [8.497, 3.98, 11.593], [7.882, 5.614, 7.167], [3.874, 9.891, 6.191], [2.011, 6.292, 8.656], [8.791, 6.766, 15.677], [6.625, 6.3, 9.884], [5.508, 2.968, 6.024], [3.184, 5.529, 11.285], [10.183, 0.298, 5.557], [0.75, 9.684, 6.12], [4.953, 0.424, 5.489], [8.089, 6.929, 9.451], [9.308, 1.839, 7.505], [2.16, 4.383, 10.716], [10.319, 10.37, 10.021], [2.531, 2.854, 10.937], [0.666, 5.363, 5.048], [6.073, 1.426, 6.171], [3.725, 6.947, 6.354], [9.153, 5.271, 6.322], [5.13, 4.514, 8.162], [2.053, 4.745, 9.144], [9.667, 4.536, 10.667], [10.303, 4.247, 5.863], [4.221, 5.457, 5.896], [9.978, 3.379, 9.594], [1.104, 0.067, 9.068], [7.701, 0.302, 10.376], [6.296, 4.748, 9.303], [3.804, 10.355, 7.755], [4.236, 2.979, 12.671], [2.442, 7.147, 5.418], [4.506, 8.368, 6.116], [0.769, 9.697, 7.753], [0.193, 8.203, 5.654], [8.957, 9.786, 10.55], [3.703, 0.498, 11.844], [7.91, 7.113, 7.817], [4.909, 0.551, 8.705], [3.638, 8.235, 11.385], [7.689, 4.542, 8.388], [4.476, 1.777, 9.732], [3.37, 6.848, 7.95], [2.487, 2.31, 14.646], [9.306, 5.961, 9.978], [7.887, 2.005, 14.886], [0.86, 6.96, 23.234], [0.852, 2.957, 21.666], [0.86, 5.483, 21.85], [4.358, 1.706, 23.246], [9.612, 4.173, 20.005], [0.819, 2.884, 15.901], [2.61, 5.809, 23.666], [0.951, 8.403, 19.477], [1.777, 7.053, 12.819], [6.131, 3.658, 20.047], [6.108, 4.369, 22.14], [6.11, 0.557, 23.672], [0.856, 1.702, 23.246], [7.856, 10.736, 21.852], [2.503, 1.784, 19.452], [2.473, 4.316, 19.83], [2.665, 9.252, 19.997], [4.358, 9.469, 17.955], [2.776, 6.968, 14.771], [5.634, 10.613, 16.782], [7.858, 6.958, 23.236], [4.355, 8.206, 21.658], [0.858, 10.738, 21.844], [9.743, 0.66, 17.535], [2.607, 2.999, 23.62], [7.853, 2.959, 21.66], [7.972, 0.647, 13.916], [4.202, 2.889, 19.489], [6.111, 8.248, 23.614], [7.857, 1.707, 23.244], [4.359, 10.734, 21.857], [2.608, 4.367, 22.144], [0.447, 9.483, 17.907], [6.635, 1.75, 15.886], [0.147, 3.747, 14.229], [4.268, 10.678, 15.405], [6.108, 9.62, 22.142], [9.607, 9.623, 22.13], [2.343, 0.154, 15.074], [0.856, 2.832, 19.547], [7.523, 3.362, 17.687], [4.359, 6.953, 23.241], [2.602, 8.251, 23.611], [9.6, 3.003, 23.622], [7.854, 8.208, 21.651], [7.083, 7.189, 16.868], [1.904, 8.671, 15.498], [9.609, 5.814, 23.664], [4.357, 5.482, 21.851], [6.178, 5.51, 12.623], [9.608, 8.254, 23.601], [-0.041, 7.958, 16.416], [4.355, 2.955, 21.661], [2.607, 9.62, 22.136], [1.103, 6.908, 18.089], [-0.029, 2.642, 17.724], [9.674, 9.195, 20.084], [6.016, 9.61, 20.087], [7.83, 8.914, 19.346], [9.609, 0.559, 23.662], [6.108, 5.807, 23.664], [6.283, 7.554, 18.721], [9.542, 9.766, 15.896], [8.098, 2.997, 19.553], [2.604, 0.557, 23.665], [6.292, 5.375, 16.488], [7.858, 5.486, 21.849], [0.86, 8.208, 21.648], [6.105, 3.0, 23.615], [9.606, 4.371, 22.145], [8.773, 7.776, 17.907], [3.625, 6.809, 19.248], [2.732, 5.572, 17.999], [0.632, 5.297, 13.628], [6.826, 3.824, 12.306], [5.827, 3.604, 16.821], [7.53, 3.298, 14.008], [7.836, 10.495, 18.091], [6.424, 8.867, 16.189], [0.788, 0.206, 13.71], [9.704, 10.059, 14.034], [1.241, 0.954, 16.436], [4.357, 4.298, 17.991], [5.86, 7.306, 12.822], [9.308, 1.893, 15.675], [5.968, 9.2, 12.256], [1.775, 4.256, 17.052], [7.032, 0.19, 12.176], [2.712, 4.847, 14.001], [4.733, 3.547, 15.211], [4.546, 7.396, 13.964], [9.549, 1.501, 19.564], [9.994, 8.241, 14.07], [5.138, 1.878, 17.983], [3.479, 6.4, 16.538], [7.411, 7.62, 13.697], [8.939, 9.763, 12.183], [4.507, 8.469, 19.448]]}, "run_times": ["melt and quench of 2 cells with the learned potential PET-MAD, 64 runs (170 atoms): 3,146 to 6,176 s each on 4 vCPUs (AMD EPYC, Intel Xeon).", "r²SCAN relaxation, 128 runs (170 atoms): 121 to 944 s each on 16 vCPUs (AMD EPYC, Intel Xeon).", "HSE06 single point, 4 runs (170 atoms): 525 to 1,645 s each on 16 vCPUs (AMD EPYC, Intel Xeon)."]}